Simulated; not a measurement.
{"formula": "KF", "space_group": "Fm-3m", "property": "the elastic constants, and the bulk, shear and Young's moduli, in HSE06+D3", "method": {"name": "small strains in HSE06, starting from the crystal as relaxed in HSE06+D3", "program": "dft", "run_in": "HSE06+D3", "as_run": ["The DFT code strained the relaxed crystal in HSE06+D3. Its stresses are corrected for a coarse k-mesh by runs of r²SCAN+rVV10."], "in_general": "The crystal is relaxed in HSE06, with D3 dispersion if its ground state is in HSE06+D3 or has layers, chains or molecules, and strained slightly along each independent direction, in its magnetic order. Each cell's atoms are relaxed on a coarse k-mesh, and r²SCAN's change of stress on a fine one corrects for that, except in magnetic, correlated or nearly gapless insulators. The moduli are Hill's means at 0 K. The DFT code relaxes the crystal and each strained cell's atoms, and gives the stresses. Our own scripts combine them and fit the constants."}, "notes": ["The DFT code strained the relaxed crystal in HSE06+D3. Its stresses are corrected for a coarse k-mesh by runs of r²SCAN+rVV10."], "structure": {"cell": {"a": 5.267}, "sites": [["K", "4a", 0, 0, 0], ["F", "4b", 0.5, 0.5, 0.5]], "relaxed_in": "HSE06+D3", "starting_structure": "a measured one from the Crystallography Open Database"}, "values": {"bulk_modulus_in_HSE06+D3_in_GPa": 37, "shear_modulus_in_HSE06+D3_in_GPa": 19, "Young's_modulus_in_HSE06+D3_in_GPa": 50}, "notes_on_the_results": {"notes": ["Elastic constants in GPa (atoms relaxed under strains of about 1%): C₁₁ = 83.9, C₁₂ = 13.9, C₄₄ = 12.8.", "A polycrystal, by Hill's mean: bulk modulus 37.2 GPa, shear modulus 19.4 GPa, Young's modulus 49.7 GPa, Poisson's ratio 0.28.", "Held at the hybrid's lattice and not its own, and with its atoms relaxed, r²SCAN+rVV10 gives a bulk modulus of 39.4 GPa and a shear modulus of 18.9 GPa."]}, "run_times": {"this_calculation": ["r²SCAN+rVV10 relaxation in a fixed cell for the elastic constants, 3 runs (2 atoms, 8×8×8 k-mesh, 1 step): 2 to 3 s each on 4 vCPUs (Intel Xeon), summing to 8 s.", "HSE06+D3 relaxation in a fixed cell for the elastic constants, 2 runs (2 atoms, 5×5×5 k-mesh, 1 step): 2 s each on 16 vCPUs (Intel Xeon).", "r²SCAN+rVV10 single point for the elastic constants, 4 runs (2 atoms): from 1 s (5×5×5 k-mesh) to 2 s (8×8×8 k-mesh) on 4 vCPUs (Intel Xeon), summing to 6 s.", "Together these used 2.0 vCPU-minutes."]}}